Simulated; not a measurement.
{"formula": "Ag2ScAlTe4", "space_group": "I-4", "property": "refractive index and optical absorption", "method": {"name": "r²SCAN+rVV10 by independent particles, moved to HSE06's gap, without excitons, local fields, phonons or spin–orbit coupling", "program": "dft", "known_error": "In our tests on 54 crystals with direct gaps over 1.2 eV, it missed the refractive index measured below the gap by 3% on average, while Abbe numbers were about a quarter too high, and absorption near the edge was often only half the measured."}, "notes": ["If p, d or f levels of Te form a band edge, spin–orbit coupling mixes them, which can brighten a weak or forbidden transition, though not one that parity forbids.", "The onsets share the error of HSE06's gap. In our tests on 80 compounds of Cu or Ag, HSE06 missed the measured gap by 0.35 eV on average, and was usually too narrow.", "The remaining notes are on the crystal's structure and ground state.", "r²SCAN+rVV10 puts Cu's and Ag's filled d levels too high, so such a compound's gap is typically 0.6 to 1.1 eV too narrow, and can close."], "caution": "Some of these results are doubtful; see the notes after them.", "values": {"refractive_index_at_long_wavelengths": 2.71, "electronic_permittivity": 7.32, "refractive_index_at_589_nm": 3.1, "refractive_index_at_589_nm_by_polarisation": {"across c": 3.09, "along c": 3.12}, "birefringence_at_long_wavelengths": 0.003, "birefringence_at_589_nm": 0.031, "abbe_number": null, "onset_of_direct_absorption_at_1_per_μm_eV": 2.51, "onset_above_band_gap_eV": 0.35, "onset_of_direct_absorption_at_10_per_μm_eV": 2.62, "direct_absorption_at_589_nm_per_μm": 0, "efficiency_of_an_ideal_solar_cell_0.5_μm_thick_by_direct_absorption_percent": 10.3}, "structure": {"cell": {"a": 6.351, "c": 12.629}, "sites": [["Ag", "2a", 0, 0, 0], ["Ag", "2c", 0, 0.5, 0.25], ["Sc", "2b", 0, 0, 0.5], ["Al", "2d", 0, 0.5, 0.75], ["Te", "8g", 0.2386, 0.2623, 0.63]], "relaxed_in": "r²SCAN+rVV10", "starting_structure": "a calculated one from the Alexandria database"}, "ground_state": {"method": "r²SCAN+rVV10", "program": "dft", "energy_above_hull_meV_per_atom": 100, "magnetic_order": "none"}, "notes_on_the_results": {"notes": ["Every transition is moved up by 0.57 eV, which makes the least direct gap 2.50 eV, as in HSE06. The band gap in HSE06 is 2.16 eV, and without phonons nothing is absorbed between the two.", "The transition across r²SCAN+rVV10's least direct gap, at Γ, is weak: its Kane energy 2|p|²/m is 0.65 eV, as a mean over polarisations (0.00 across c and 2.0 along c). The first transition at that point whose mean Kane energy is 1 eV or more lies 0.78 eV higher.", "The polarisations' onsets lie close together: their spread, from where one reaches 1 per μm to where all do, is 0.01 eV.", "Up to 10 eV, the mean ε₂, smoothed by 0.1 eV, has peaks of 12 at 3.5 eV, 7.6 at 4.4 eV and 8.0 at 5.8 eV.", "The mean index rises by 0.7515 from 656 to 486 nm, for an Abbe number of 2.8, which doesn't count, since the crystal absorbs at or near those wavelengths.", "Sunlight (AM1.5G) offers 11.3 mA/cm² above the band gap of 2.16 eV, of which a film 500 nm thick on a mirror, with no reflection at its front, absorbs 6.1 by direct transitions. With only the radiative loss of a perfect absorber with that gap, a film's efficiency would be 10.3%. With so indirect a gap a real film also absorbs with a phonon's help, as silicon does, and could be far more efficient.", "Spin–orbit coupling, which is left out, narrows the least direct gap by 0.14 eV, and may move the onsets by as much."]}, "run_times": {"this_property": ["HSE06 single point with band energies (8 atoms, 4×4×4 k-mesh, bands at 2 k-points): 28 s on 16 vCPUs (AMD EPYC).", "r²SCAN+rVV10 single point with independent-particle optics (8 atoms, 75 k-points, 108 bands, k·p interpolation between the k-points): 56 s on 4 vCPUs (AMD EPYC).", "r²SCAN+rVV10 single point with independent-particle optics (8 atoms, 75 k-points, 1 k-point for the optics, 22 empty bands): 40 s on 4 vCPUs (AMD EPYC).", "Together these used 14 vCPU-minutes."]}}